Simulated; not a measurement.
{"formula": "RbCu2RhCl8", "space_group": "P-3", "property": "magnetic ground state among collinear orders", "method": {"name": "r²SCAN+rVV10", "program": "dft", "known_error": "On insulators without a U in our tests, it told rightly whether a magnet has a net moment or is an antiferromagnet in 124 of 135, missed measured ordered moments by 0.4 μB on average, and gave an order to 9 of 22 that really have none. Its competing phases and elements may have used any of our builds. Put on one zero, their energies agreed within 0.13 meV per atom in nine of ten, but about one magnetic run in fifty ended in another state."}, "notes": ["The moments are spins alone, and a site's is that within a sphere whose radius is about 0.4 of its atom's shortest bond.", "A label such as Cl1 counts that element's sites, in the structure's order.", "r²SCAN binds monovalent Cu in halides too weakly against divalent Cu and the metal, by 0.3 to 0.5 eV for each Cu atom in our tests against measurement. So it makes the real CuCl, CuBr and CuI unstable, and halides with less Cu too stable.", "Without a U, the gap in r²SCAN+rVV10 of a compound with moments on an open d shell can be several times too narrow."], "caution": "Some of these results are doubtful; see the notes after them.", "structure": {"cell": {"a": 6.12, "c": 8.486}, "sites": [["Rb", "1a", 0, 0, 0], ["Cu", "2d", "1/3", "2/3", 0.2905], ["Rh", "1b", 0, 0, 0.5], ["Cl", "2d", "1/3", "2/3", 0.0343], ["Cl", "6g", 0.0291, 0.3251, 0.6603]], "relaxed_in": "r²SCAN+rVV10", "starting_structure": "a calculated one from the Alexandria database"}, "values": {"magnetic_order": "ferromagnetic", "kind_of_order_is_decided_in_this_method": false, "net_moment_μB_per_formula_unit": 2.0, "magnetisation_T": 0.085, "site_moments_μB": {"Cu": 0.52, "Rh": 0.11, "Cl1": 0.16, "Cl2": 0.04}, "list_of_orders": [{"order": "parallel spins", "energy_meV_per_magnetic_atom": 0}, {"order": "spins opposed in none of the Cu–Cu pairs at 5.01 Å and all at 6.07 Å", "energy_meV_per_magnetic_atom": 1.0}, {"order": "spins opposed in 2/3 of the Cu–Cu pairs at 5.01 Å and 1/3 at 6.07 Å", "energy_meV_per_magnetic_atom": 2.2}, {"order": "spins opposed in 2/3 of the Cu–Cu pairs at 5.01 Å and 2/3 at 6.07 Å", "energy_meV_per_magnetic_atom": 2.4}, {"order": "spins opposed in all of the Cu–Cu pairs at 5.01 Å and none at 6.07 Å", "energy_meV_per_magnetic_atom": 5.2}]}, "ground_state": {"method": "r²SCAN+rVV10", "program": "dft", "energy_above_hull_meV_per_atom": 80}, "notes_on_the_results": {"notes": ["By their coarse meshes of k-points, the list's energies can be several meV off.", "The magnetic order is undecided, since the lowest states are too close to rank with confidence. One of them has opposed spins and no net moment, and the values are for another.", "This is the lowest state found from 14 collinear starts. The list's distances and energies, per Cu, are from rougher runs with fewer k-points, on the structure relaxed from parallel spins. With the full k-points, and relaxed only where that promised a gain, the best other state lies 1.0 meV per Cu higher. The gap depends on the order: in r²SCAN+rVV10 and on the same k-points, another state, with opposed spins and no net moment, has a gap that is 0.08 eV wider. The list leaves out further states, from +5.5 up."]}}